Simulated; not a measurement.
{"formula": "Ba2Mn2TiSi2O9(PO4)", "space_group": "P-1", "property": "band gap and magnetic moments under pressure", "method": {"name": "r²SCAN+U (U = 1.7 eV on Mn and 1.4 eV on Ti), from cells of slightly less and more volume with the shape and atoms relaxed, at 0 K", "program": "dft", "known_error": "In our tests of r²SCAN on nine mostly stiff crystals without moments, the gap's dE/d ln V was on average 1.0 eV from the measured one and its dE/dP 7 meV per GPa, though a soft crystal's error per GPa can be many times that, and those tests say nothing of a magnet's slopes."}, "notes": ["The remaining notes are on the crystal's structure and ground state.", "In our tests on oxides, the gap in r²SCAN with a U missed measured ones by 0.5 eV on average, and was about as often too wide as too narrow.", "r²SCAN+U can choose the wrong magnetic order, or give one to a crystal that really has none."], "caution": "Some of these results are doubtful; see the notes after them.", "structure": {"cell": {"a": 5.415, "b": 7.042, "c": 14.727, "alpha": 84.31, "beta": 88.05, "gamma": 89.78}, "sites": [["Ba", "2i", 0.2359, 0.3466, 0.6627], ["Ba", "2i", 0.2603, 0.1744, 0.3994], ["Mn", "1a", 0, 0, 0], ["Mn", "1c", 0, 0.5, 0], ["Mn", "2i", 0.4835, 0.2479, 0.9976], ["Ti", "2i", 0.2256, 0.798, 0.7975], ["Si", "2i", 0.2786, 0.4886, 0.1851], ["Si", "2i", 0.2809, 0.9309, 0.1889], ["P", "2i", 0.2509, 0.7198, 0.4782], ["O", "2i", 0.0241, 0.836, 0.4441], ["O", "2i", 0.0223, 0.392, 0.2232], ["O", "2i", 0.0266, 0.0118, 0.2299], ["O", "2i", 0.1313, 0.2592, 0.9571], ["O", "2i", 0.2232, 0.7796, 0.9172], ["O", "2i", 0.24, 0.6999, 0.5842], ["O", "2i", 0.2555, 0.5286, 0.4371], ["O", "2i", 0.281, 0.7021, 0.2177], ["O", "2i", 0.3011, 0.5027, 0.0722], ["O", "2i", 0.2999, 0.9693, 0.0759], ["O", "2i", 0.4752, 0.9914, 0.7671], ["O", "2i", 0.4803, 0.6141, 0.7719], ["O", "2i", 0.4844, 0.8349, 0.445]], "relaxed_in": "r²SCAN+U (U = 1.7 eV on Mn and 1.4 eV on Ti)", "starting_structure": "a calculated one from the Materials Project"}, "values": {"gap_slope_with_pressure_meV_per_GPa": null, "gap_slope_with_log_volume_eV": null, "least_direct_gap_slope_with_log_volume_eV": 0.88, "log_moment_slope_with_log_volume": 0.05, "hydrostatic_bulk_modulus_GPa": 70.6}, "ground_state": {"method": "r²SCAN+U", "program": "dft", "energy_above_hull_meV_per_atom": 30, "band_gap_eV": 0.57, "magnetic_order": "ferromagnetic", "kind_of_order_is_decided_in_this_method": false}, "notes_on_the_results": {"notes": ["With 2% less and more volume (steps of 0.02 in ln V), and the shape and atoms relaxed, in the same magnetic order, the pressure changes by +1.51 and −1.31 GPa, which is a bulk modulus of 70.6 GPa. Each 1% of volume changes a by 0.06%, b by 0.17% and c by 0.77%, and the angles too.", "The r²SCAN+U gap changes by +43 meV when squeezed and by −14 meV when stretched. Those make no single slope. The squeezed side alone gives a dE/d ln V of −2.17 eV and the stretched side −0.72, and neither counts as a result.", "The least direct gap changes by −19 meV when squeezed and by +16 meV when stretched, so its dE/d ln V is 0.88 eV and its dE/dP is −12.4 meV per GPa.", "The integral of the spin density's size, which is 0.44 μB per atom, changes by −0.10% when squeezed and by +0.10% when stretched, so d ln m/d ln V is 0.05. The net moment doesn't change.", "A slope of under 1 eV in the volume is within the method's error, so even its sign is unsure.", "The remaining notes are on the crystal's structure and ground state.", "The magnetic order is undecided, since the lowest states are too close to rank with confidence."]}, "run_times": {"this_property": ["r²SCAN+U relaxation in a fixed cell, 9 runs (42 atoms, 80 k-points, spin-polarised): from 4.7 min (4 steps) to 8.1 min (6 steps) on 16 vCPUs (Intel Xeon), summing to 54 min.", "r²SCAN+U single point with band energies, 3 runs (42 atoms, 80 k-points, spin-polarised): from 87 s (bands at 35 k-points) to 2.8 min (bands at 36 k-points) on 16 vCPUs (Intel Xeon), summing to 6.9 min.", "Together these used 16 vCPU-hours."]}}